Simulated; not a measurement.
{"formula": "CaF2", "space_group": "Pnma", "property": "point defect", "of": {"defect": "Cl on F's site", "site": ["F", "4c", 0.479, 0.25, 0.8355]}, "method": {"name": "HSE06 supercell at one k-point, with the atoms held where r²SCAN left them after a search in PBEsol, and corrected for its size", "program": "VASP 6.6.1, with our DFT code for the band gap and the permittivities, and pydefect 0.10.1 for the correction", "known_error": "This sort of defect wasn't checked systematically, but donors' levels deeper than 0.1 eV were 0.3 eV from measured ones on average, and anion vacancies' 0.5 eV."}, "notes": ["VASP then ran HSE06 on six of the defect's structures and on the perfect cell, with the atoms held. Those are the states that were stable in r²SCAN or might become so, and the hybrid hasn't tested any other charge. The valence-band top is the perfect cell's highest level, moved by r²SCAN's step from its k-point to the true top, and the gap of 10.0 eV is HSE06's by our DFT code.", "No charge more positive than +4 was calculated, though it may reach one, so a level may be missing. An electron that might trap itself beside it wasn't sought. Only the nearest neighbours are listed, so longer bonds may be left out.", "The remaining notes are on the crystal's structure and ground state.", "A real form can lie above another if it is made at high pressure or temperature. DFT can also misrank two forms, as r²SCAN puts rutile above anatase, and hcp Co above bcc.", "The gap of a halide in r²SCAN is typically 25 to 35% too narrow, by our tests."], "caution": "Some of these results are doubtful; see the notes after them.", "structure": {"cell": {"a": 5.927, "b": 3.563, "c": 6.972}, "sites": [["Ca", "4c", 0.2492, 0.25, 0.111], ["F", "4c", 0.3573, 0.25, 0.426], ["F", "4c", 0.479, 0.25, 0.8355]], "relaxed_in": "r²SCAN", "starting_structure": "a calculated one from the Materials Project"}, "values": {"host_band_gap_eV": 10.02, "stable_charges": [4, 2, 0], "further_charges_may_be_stable": true, "transition_levels": [{"charges": "+4/+2", "above_valence_band_eV": 0.06, "below_conduction_band_eV": 9.96}, {"charges": "+2/0", "above_valence_band_eV": 1.63, "below_conduction_band_eV": 8.39}]}, "ground_state": {"method": "r²SCAN", "program": "our DFT code", "energy_above_hull_meV_per_atom": 35, "magnetic_order": "none"}, "notes_on_the_results": {"notes": ["Charges from +4 to −2 were calculated, in a supercell of 72 atoms whose images lie 9.8 Å apart. There, at one mean-value k-point, away from Γ, VASP relaxed 26 defect structures with PBEsol, and then, with r²SCAN, the best at each charge that the defect held. A relaxation stops, often at its first step in the second functional, once it is predicted to gain under 4 meV more in the first or 8 meV in the second, and that gain is counted. One that runs out of steps may have up to 50 meV left. The size correction (after Kumagai and Oba) uses a static permittivity of 10.0 to 11.6 by axis. Of two sites it is on the one that is lowest at a charge of 0, by 0.73 eV in PBEsol. Its other charges were started only there, and on another site its levels may differ.", "As the Fermi level rises through the gap, the defect's charge goes from +4 to +2, then 0. (+4/+2) lies 0.06 eV above the valence-band top and 9.96 eV below the conduction-band bottom. It takes more than one electron at once (negative U), and there the charge +3 lies 0.45 eV higher. (+2/0) lies 1.63 eV above the valence-band top and 8.39 eV below the conduction-band bottom. It takes more than one electron at once (negative U), and there the charge +1 lies 0.13 eV higher. No negative state was found to be stable in the gap.", "Counting from the valence-band top, the study from r²SCAN's energies, in the same gap, has (+3/+2) at 0.18 eV; (+2/+1) at 1.44 eV; (+1/0) at 1.65 eV.", "At a charge of 0, it has 5 Ca at 2.64 to 2.75 Å and 9 F at 2.78 to 3.17 Å, where F had 5 Ca at 2.35 to 2.73 Å and 9 F at 2.73 to 3.19 Å. At a charge of +2, it has 4 F at 1.85 to 2.75 Å and 2 Ca at 2.65 to 2.88 Å, where F had 5 Ca at 2.35 to 2.73 Å and 5 F at 2.73 to 2.79 Å (of which 3 Ca are now 2.73 to 3.25 Å away and 1 F is now 3.04 Å away), and lies 0.5 Å off the site, and one F atom has moved 1.2 Å towards the defect's site. At a charge of +4, it has 4 F at 1.79 to 1.85 Å and 2 Ca at 2.82 Å, where F had 5 Ca at 2.35 to 2.73 Å and 5 F at 2.73 to 2.79 Å (of which 3 Ca are now 3.00 to 3.15 Å away and 1 F is now 3.11 Å away), and lies 0.5 Å off the site, and 4 F atoms have moved 0.7 to 0.9 Å towards the defect's site.", "At a charge of +3, HSE06 leaves a force of 0.8 eV/Å, net of any in the perfect cell, on an atom of a localised state that misses being stable by 0.45 eV, so that state might gain up to some tenths of an eV by relaxing.", "That near the valence-band top, and at so high a charge, (+4/+2) may not lie in the gap at all, given the error of the correction for the cell's size.", "In the study in r²SCAN, the last hole at a charge of +4 and +2 is bound hardly more deeply, if at all, than one that traps itself in the perfect crystal, which gains 1.85 eV with its self-interaction avoided. So it may belong or pass to the host, and those charges may not be stable. HSE06 often makes so wide a gap too narrow, by a few tenths of an eV or, in the widest, by over 2 eV, so levels may lie further from one edge or both than is given, and one just inside the true gap may be missed.", "The remaining notes are on the crystal's structure and ground state.", "The crystal lies 35 meV per atom above another structure of this formula, a measured one (COD 2300449) in space group Fm-3m."]}, "run_times": {"this_property": ["Our DFT code, r²SCAN single point (12 atoms, 60 k-points): 6 s on 4 vCPUs (AMD EPYC).", "Our DFT code, HSE06 single point (12 atoms, 32 k-points): 14 s on 16 vCPUs (AMD EPYC).", "Our DFT code, r²SCAN single point with band energies (12 atoms, 160 k-points, bands at 4 k-points): 9 s on 4 vCPUs (AMD EPYC).", "Our DFT code, r²SCAN DFPT Γ-point phonons, permittivity and Born charges with their ground state (12 atoms, 60 k-points, further k-points of its own for the field's response): 15 s on 16 vCPUs (AMD EPYC).", "pydefect, finite-size charge corrections, 32 runs: 2 to 3 s each on 4 vCPUs, summing to 78 s.", "Its runs, timed or not, include those on the perfect crystal, and the semilocal search for the defect's structures."]}}